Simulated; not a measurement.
{"formula": "RbAuPaTe3", "space_group": "Cmcm", "property": "band gap", "method": {"name": "HSE06, without phonons or spin–orbit coupling", "program": "dft", "known_error": "We have no test on such magnets, and in our tests on four magnetic dioxides of actinides HSE06 missed the measured gap by 0.3 eV on average."}, "notes": ["Whether the gap is direct is judged in the zone of the magnetic cell, which is twice as large as the crystal's primitive cell and folds its bands.", "Spin–orbit coupling, which is left out, splits a partly filled f shell, and may change this gap markedly.", "The remaining notes are on the crystal's structure and ground state.", "Few compounds of Pa have been made, so a missing competing phase is likelier than usual.", "A partly filled 5f shell has several states in r²SCAN, and a calculation can end in one that is up to 0.1 eV per atom above the lowest, with another gap and another ranking of the magnetic orders.", "r²SCAN+rVV10 can choose the wrong magnetic order, or give one to a crystal that really has none."], "caution": "The crystal's structure or ground state is in some doubt; see the notes after the results.", "values": {"band_gap_eV": 1.67, "gap_type": "indirect, but nearly direct", "least_direct_gap_eV": 1.7, "band_gap_with_spin_orbit_eV": null}, "structure": {"cell": {"a": 4.435, "b": 15.92, "c": 11.471}, "sites": [["Rb", "4c", 0, 0.2469, 0.25], ["Au", "4c", 0, 0.5367, 0.25], ["Pa", "4a", 0, 0, 0], ["Te", "4c", 0, 0.9285, 0.25], ["Te", "8f", 0, 0.3676, 0.5501]], "relaxed_in": "r²SCAN+rVV10", "starting_structure": "a guess, made by putting other elements into another crystal's structure, and relaxing or resizing it with learned potentials"}, "ground_state": {"method": "r²SCAN+rVV10", "program": "dft", "energy_above_hull_meV_per_atom": 0, "band_gap_eV": 0.77, "band_gap_with_spin_orbit_eV": 0.61, "magnetic_order": "antiferromagnetic"}, "notes_on_the_results": {"notes": ["HSE06 with spin–orbit coupling isn't set up here for magnets. The change that the coupling makes in r²SCAN+rVV10 would leave a gap of 1.51 eV, but what it does to this partly filled shell there needn't hold in HSE06.", "The remaining notes are on the crystal's structure and ground state.", "The ground state's moments on protactinium are the spins alone, without the orbital moments that spin–orbit coupling brings. The real moments on protactinium, and their order, may be quite different, or they may vanish.", "The ground state's band edges weren't searched for again with spin–orbit coupling, so its gap with that may be too wide."]}, "run_times": {"this_property": ["HSE06 single point with band energies, with its SCF unconverged, 2 runs (24 atoms, 8 k-points, bands at 6 k-points, spin-polarised): 4.8 to 6.8 min each on 32 vCPUs (Intel Xeon).", "PBEsol+U single point, 2 runs (24 atoms, 4 k-points, spin-polarised): 35 s to 23 min each on 4 vCPUs (Intel Xeon).", "PBEsol+U search for the lowest filling of the orbitals (24 atoms, 4 k-points, spin-polarised, light settings): 16 min on 4 vCPUs (Intel Xeon).", "HSE06 single point with band energies (24 atoms, 8 k-points, bands at 6 k-points, spin-polarised): 24 min on 32 vCPUs (Intel Xeon).", "Together these used 21 vCPU-hours."]}}